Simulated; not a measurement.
{"title": "On β-Si₃N₄(0001) with 6.0 F and 6.0 NH per nm², SiCl₃(CH₃) hands one Cl to one Si atom, and leaves with one of the surface's halogen atoms", "sort": "barrier of a ligand exchange", "process": "A model of a step in thermal atomic layer etching. Materials and reagents are varied systematically, so this pair needn't be a known or workable etch.", "equation": "F* + SiCl₃(CH₃) → Cl* + SiFCl₂(CH₃)", "notation": "A star marks what is bound to the surface. Each gas is the one written molecule, though some would condense or form dimers, as those of Al and Ga do strongly.", "surface": "β-Si₃N₄(0001) with 6.0 F and 6.0 NH per nm². The reacting atom is one of the top Si atoms, chosen for its bonds to F. It starts with 3 N and 1 F as neighbours, of which 1 F is terminal. Only paths that hand the ligand to that atom were searched.", "series": [{"series": "On fluorides and fluorinated surfaces, SiCl₃(CH₃) hands one Cl to a metal atom, and leaves with one of the surface's halogen atoms", "what_changes": "the surface", "here": "β-Si₃N₄(0001) with 6.0 F and 6.0 NH per nm²"}, {"series": "On β-Si₃N₄(0001) with 6.0 F and 6.0 NH per nm², a reagent hands one Cl to one Si atom, and leaves with one of the surface's halogen atoms", "what_changes": "the reagent", "here": "SiCl₃(CH₃)"}, {"series": "On β-Si₃N₄(0001) with 6.0 F and 6.0 NH per nm², a compound of Si hands one Cl to one Si atom, and leaves with one of the surface's halogen atoms", "what_changes": "the ligands that stay", "here": "SiCl₃(CH₃)"}], "method": {"slab": "The slab was cut from the bulk crystal, with five atomic planes. Its lowest layers are held at the bulk's places, and their cut bonds are capped with H. Its top was annealed with the learned potential PET-MAD-S 1.6, and r²SCAN+rVV10 then chose among several forms. For this record DFT relaxed all but the 60 held atoms of the slab's 141 (Si₄₅N₆₀H₂₇F₉), in a periodic cell of 13.16 by 13.16 Å at 120° (1.50 nm²) that is 25 Å high.", "dft": "Plane-wave PAW DFT, with a cutoff of 570 eV (around which the plane waves fade out), the Γ point alone, Gaussian smearing of 0.02 eV and a dipole correction. Each gas is one molecule in a box, at the same cutoff. Structures were converged on r²SCAN+rVV10's own forces, to 0.03 eV/Å unless a doubt says otherwise, by our optimiser, in which a learned potential only chooses the next point. Each energy is then a single point with a search for lower electronic states, magnetic ones included. The values in HSE06-D3(BJ), rev-vdW-DF2, RPBE and ωB97M-V are such single points on r²SCAN+rVV10's structures, and not those methods' own minima or saddles. RPBE has no dispersion term, so can put a state that dispersion binds, as it does a large adsorbed molecule, far too high.", "search": "Paths were searched with the potential PET-MAD (PET-MAD-S 1.6, learned from r²SCAN without spin), with D3(BJ) added. From 3 choices of reacting atoms it relaxed 220 poses with the bonds half made, tried to climb from 32 of them to saddles, and drove the bonds from 20 other starts, and found 50 paths, repeats included. 4 of the lowest paths were then tried in DFT. The record gives one that runs downhill from the gas if there is one, and otherwise the lowest, preferring those without side reactions. Each saddle has a negative curvature in DFT, and was followed down on both sides. A lower path, or another reaction altogether, may exist. Any barrier between the gas and the path's start wasn't searched for in DFT. Where a path's products lie above its saddle, it was ranked mostly by their energy in the potential. The potential also searched for deeper bound states, from about 30 starts in which the ligand had already passed. By the potential, none was deep enough for its rise to the products to exceed the path's largest.", "clusters": "A value “on a cluster” is the slab's in ωB97M-V, plus the named method's less ωB97M-V's on CH9Cl3FN3Si2, which is cut from each structure around the reacting atoms, with H on its 5 cut bonds. A gas is its own cluster. Those runs are the DFT code's, all-electron and scalar-relativistic, with the functionals in x2c-TZVPPall with added diffuse functions, and with no counterpoise correction. CCSD(T) is on restricted Hartree–Fock orbitals, with a frozen core and frozen natural orbitals, in x2c-TZVPPall, and MP2 adds the step to x2c-QZVPPall with diffuse functions, without extrapolating. Whatever the cluster leaves out, such as most of a molecule's binding by dispersion, stays the hybrid's. As a test of the cut, the change from r²SCAN+rVV10 to ωB97M-V in the barrier differs by 0.04 eV between cluster and slab, or 2% of that value.", "zero_point_terms": "They are harmonic, from the vibrations of 14 atoms at and around the reacting bonds, with all the others held.", "warnings": "The optimiser's points go through the program's interface for dynamics, which can warn of a trajectory's energy whenever the search jumps to an unrelated structure. A real change of electronic state at a given structure shows against its single point, and is then listed as a doubt."}, "known_errors": ["This sort missed our check against the temperatures at which chlorosilanes begin to exchange Cl for F on fluoride powders, which tests only an order. Over 14 cases, the path's highest point over the free reagent in r²SCAN+rVV10 put 16 of 22 like pairs (73%) in the measured order, where the mark was 75% and chance gives 50%. No other reagent or sort of surface was tested. Si(CH₃)₄, which doesn't react, lay above SiCl₄ on 5 of the 5 fluorides that have both values, where the mark was 5 of 6. No single step's measured barrier was found.", "A search with twice the effort and another seed led DFT to a highest saddle or a product over 0.1 eV lower in 8 of 28 repeated cases (by up to 1.19 eV), and to another sort of outcome in 3. On bare oxides alone, it found a lower one in 4 of 7. A finer k-mesh changed 14 cases' energies by 0.003 eV on average (0.4% of their mean size), and by at most 0.01.", "Molecules and crystals passed our check of the changes between like cases, against measured or tabulated enthalpies, which include the vibrations that these energies lack. r²SCAN+rVV10's mean errors, with their shares of the enthalpies' mean size, were 0.17 eV (5%) for 19 sublimations of halides, 0.10 eV (9%) for 13 gaseous dimers and adducts, 0.31 eV (33%) for 9 gas reactions that each exchange two to four F for Cl (half of it from InF₃ alone) and 0.33 eV (35%) for 4 reactions that form gaseous acetylacetonates. In the first two groups its values mostly lie above the enthalpies. On r²SCAN+rVV10's structures the four shares were 4, 8, 50 and 52% in HSE06-D3(BJ); 11, 10, 39 and 46% in rev-vdW-DF2; 43, 42, 41 and 53% in RPBE; 4, 5, 35 and 24% in ωB97M-V.", "Energies are electronic ones, extrapolated to no smearing, with no zero-point, thermal or entropy terms and no spin–orbit coupling. They hold for this slab and coverage, and the slab's size wasn't varied for this case."], "reacting_bonds": {"site_and_mechanism": "Si goes to a terminal F of the same Si atom", "bonds_to_form": ["Cl145–Si85", "Si142–F133"], "bonds_to_break": ["Si142–Cl145"], "bonds_free_to_break_or_stay": ["F133–Si85"]}, "outcome": "One saddle was found on the path.", "values": [{"quantity": "barrier", "definition": "The energy of the saddle less that of the path's start.", "eV": {"r²SCAN+rVV10": 2.33, "CCSD(T) on a cluster": 2.47, "HSE06-D3(BJ)": 2.33, "rev-vdW-DF2": 2.25, "RPBE": 2.92, "ωB97M-V": 2.3}, "agreement": "The slab's 4 methods with dispersion span 0.08 eV, or 3% of r²SCAN+rVV10's value.", "zero_point_term_to_add_eV": {"r²SCAN+rVV10": 0.0}}, {"quantity": "saddle's energy from the gas", "definition": "The energy of the saddle less that of the reactants apart. It's negative where the saddle lies below the gas's level.", "eV": {"r²SCAN+rVV10": 1.91, "CCSD(T) on a cluster": 2.02, "HSE06-D3(BJ)": 1.84, "rev-vdW-DF2": 1.9, "RPBE": 3.14, "ωB97M-V": 1.85}, "agreement": "The slab's 4 methods with dispersion agree on the sign, and span 0.07 eV, or 4% of r²SCAN+rVV10's value. RPBE, without dispersion, has the same sign as r²SCAN+rVV10.", "zero_point_term_to_add_eV": {"r²SCAN+rVV10": 0.01}}, {"quantity": "reverse barrier", "definition": "The energy of the saddle less that of the path's end.", "eV": {"r²SCAN+rVV10": 2.25, "CCSD(T) on a cluster": 2.4, "HSE06-D3(BJ)": 2.28, "rev-vdW-DF2": 2.15, "RPBE": 2.56, "ωB97M-V": 2.25}, "agreement": "The slab's 4 methods with dispersion span 0.13 eV, or 6% of r²SCAN+rVV10's value.", "zero_point_term_to_add_eV": {"r²SCAN+rVV10": 0.0}}, {"quantity": "largest rise", "definition": "Each method's own largest rise from one state to a later one, between the reactants and the products, among the states that it calculated. In r²SCAN+rVV10 it's from the path's start to the saddle.", "eV": {"r²SCAN+rVV10": 2.33, "CCSD(T) on a cluster": 2.47, "HSE06-D3(BJ)": 2.33, "rev-vdW-DF2": 2.25, "RPBE": 3.14, "ωB97M-V": 2.3}, "agreement": "The slab's 4 methods with dispersion span 0.08 eV, or 3% of r²SCAN+rVV10's value.", "zero_point_term_to_add_eV": {"r²SCAN+rVV10": 0.0}}, {"quantity": "adsorption energy", "definition": "The energy of the path's start less that of the reactants apart. It's negative where the gas binds, before it reacts. Only places near the reacting sites were searched.", "eV": {"r²SCAN+rVV10": -0.42, "CCSD(T) on a cluster": -0.44, "HSE06-D3(BJ)": -0.49, "rev-vdW-DF2": -0.35, "RPBE": 0.23, "ωB97M-V": -0.45}, "agreement": "The slab's 4 methods with dispersion agree on the sign, and span 0.14 eV, or 33% of r²SCAN+rVV10's value. RPBE, without dispersion, has the opposite sign to r²SCAN+rVV10.", "zero_point_term_to_add_eV": {"r²SCAN+rVV10": 0.02}}, {"quantity": "reaction energy", "definition": "The energy of the products apart less that of the reactants apart. It's negative where the step releases energy. The surface after was relaxed from this path's end, and may not be in its lowest form.", "eV": {"r²SCAN+rVV10": 0.14, "CCSD(T) on a cluster": 0.11, "HSE06-D3(BJ)": 0.06, "rev-vdW-DF2": 0.12, "RPBE": 0.25, "ωB97M-V": 0.1}, "agreement": "The slab's 4 methods with dispersion agree on the sign, and span 0.08 eV, or 57% of r²SCAN+rVV10's value. RPBE, without dispersion, has the same sign as r²SCAN+rVV10.", "zero_point_term_to_add_eV": {"r²SCAN+rVV10": -0.01}}, {"quantity": "reaction energy before anything leaves", "definition": "The energy of the path's end less that of the reactants apart.", "eV": {"r²SCAN+rVV10": -0.34, "CCSD(T) on a cluster": -0.37, "HSE06-D3(BJ)": -0.44, "rev-vdW-DF2": -0.25, "RPBE": 0.58, "ωB97M-V": -0.4}, "agreement": "The slab's 4 methods with dispersion agree on the sign, and span 0.19 eV, or 56% of r²SCAN+rVV10's value. RPBE, without dispersion, has the opposite sign to r²SCAN+rVV10.", "zero_point_term_to_add_eV": {"r²SCAN+rVV10": 0.01}}, {"quantity": "desorption energy of what leaves", "definition": "The energy of the products apart less that of the path's end. It includes the surface's relaxation afterwards, and no barrier to it was searched for.", "eV": {"r²SCAN+rVV10": 0.48, "CCSD(T) on a cluster": 0.49, "HSE06-D3(BJ)": 0.5, "rev-vdW-DF2": 0.37, "RPBE": -0.33, "ωB97M-V": 0.5}, "agreement": "The slab's 4 methods with dispersion agree on the sign, and span 0.13 eV, or 27% of r²SCAN+rVV10's value. RPBE, without dispersion, has the opposite sign to r²SCAN+rVV10.", "zero_point_term_to_add_eV": {"r²SCAN+rVV10": -0.02}}], "rate_constants": {"about": "log₁₀ of rates in s⁻¹ over one saddle at one site, by harmonic transition-state theory. Each takes its method's energies, and r²SCAN+rVV10's quantum vibrations of the atoms that the zero-point terms cover, with those under 50 cm⁻¹ raised to that. The spread is that of the methods with dispersion. It isn't the whole error, since tunnelling, other paths, anharmonic motion and the other atoms' entropy are left out. None is given where a barrier is too low for the theory, or from a molecule that the method binds by under 3kT. They haven't been checked against measurements, and aren't rates of growth or etching.", "tables": [{"of": "From the gas over the saddle. It's for a free site and an ideal gas at 1 Torr, and holds while adsorbed molecules mostly desorb again. None is given where they would mostly fill the site.", "rates": [{"celsius": 150, "log10_per_second": {"r²SCAN+rVV10": -23.4, "CCSD(T) on a cluster": -24.8, "HSE06-D3(BJ)": -22.6, "rev-vdW-DF2": -23.3, "RPBE": -38.1, "ωB97M-V": -22.7}, "spread_in_decades": 2.2}, {"celsius": 250, "log10_per_second": {"r²SCAN+rVV10": -18.9, "CCSD(T) on a cluster": -20.0, "HSE06-D3(BJ)": -18.2, "rev-vdW-DF2": -18.8, "RPBE": -30.8, "ωB97M-V": -18.3}, "spread_in_decades": 1.8}, {"celsius": 350, "log10_per_second": {"r²SCAN+rVV10": -15.8, "CCSD(T) on a cluster": -16.7, "HSE06-D3(BJ)": -15.2, "rev-vdW-DF2": -15.7, "RPBE": -25.8, "ωB97M-V": -15.3}, "spread_in_decades": 1.5}]}, {"of": "From the path's start over the saddle. The molecule can desorb instead, so this doesn't rank gases by how readily they react.", "rates": [{"celsius": 150, "log10_per_second": {"r²SCAN+rVV10": -16.3, "CCSD(T) on a cluster": -18.0, "HSE06-D3(BJ)": -16.3, "rev-vdW-DF2": -15.4, "RPBE": null, "ωB97M-V": -16.0}, "spread_in_decades": 2.6}, {"celsius": 250, "log10_per_second": {"r²SCAN+rVV10": -11.0, "CCSD(T) on a cluster": -12.4, "HSE06-D3(BJ)": -11.0, "rev-vdW-DF2": -10.3, "RPBE": null, "ωB97M-V": -10.8}, "spread_in_decades": 2.1}, {"celsius": 350, "log10_per_second": {"r²SCAN+rVV10": -7.4, "CCSD(T) on a cluster": -8.6, "HSE06-D3(BJ)": -7.4, "rev-vdW-DF2": -6.8, "RPBE": null, "ωB97M-V": -7.2}, "spread_in_decades": 1.8}]}, {"of": "Backwards from the path's end over the saddle. The molecule can desorb instead, so this doesn't rank gases by how readily they react.", "rates": [{"celsius": 150, "log10_per_second": {"r²SCAN+rVV10": -15.3, "CCSD(T) on a cluster": -17.1, "HSE06-D3(BJ)": -15.6, "rev-vdW-DF2": -14.2, "RPBE": null, "ωB97M-V": -15.3}, "spread_in_decades": 2.9}, {"celsius": 250, "log10_per_second": {"r²SCAN+rVV10": -10.2, "CCSD(T) on a cluster": -11.6, "HSE06-D3(BJ)": -10.5, "rev-vdW-DF2": -9.3, "RPBE": null, "ωB97M-V": -10.2}, "spread_in_decades": 2.3}, {"celsius": 350, "log10_per_second": {"r²SCAN+rVV10": -6.8, "CCSD(T) on a cluster": -7.9, "HSE06-D3(BJ)": -7.0, "rev-vdW-DF2": -6.0, "RPBE": null, "ωB97M-V": -6.7}, "spread_in_decades": 1.9}]}]}, "states": {"about": "All of these are r²SCAN+rVV10's, unless a key names another method. An atom's number is its place in the cell, and a bonded neighbour is any atom within about 1.3 times the sum of the covalent radii, which at a saddle can be a mere contact. Energies count from the surface before the step, with any arriving gas far away. An imaginary wavenumber is from DFT's curvature along a direction that the optimiser's model gave, so its size is a lower limit. Stiff vibrations are the harmonic ones above 1300 cm⁻¹, of the atoms around the reacting bonds alone. A slab's gap and edges are those of the whole thin slab at its k-points, surface states and underside included, so they aren't the material's own. Where a molecule has no bound empty level, its LUMO is a state of its box. The dipole is the whole cell's, and is positive where its positive end is on top.", "in_order": [{"state": "the surface before the step", "is": "a minimum", "lengths_Å": {"F133–Si85": 1.59}, "stiff_vibrations_per_cm": [3558], "bonded_neighbours_Å": {"Si85": "F133 1.59, N99 1.69, N94 1.71, N79 1.72", "F133": "Si85 1.59"}, "bader_charges_e": {"Si85": 3.27, "F133": -0.88}, "gap_eV": {"r²SCAN+rVV10": 4.66, "HSE06-D3(BJ)": 5.05}, "band_edges_from_the_vacuum_eV": {"r²SCAN+rVV10": {"highest_filled": -6.26, "lowest_empty": -1.6}, "HSE06-D3(BJ)": {"highest_filled": -6.92, "lowest_empty": -1.87}}, "dipole_e_Å": -0.94}, {"state": "the arriving gas", "is": "a molecule of SiCH₃Cl₃", "lengths_Å": {"Si142–Cl145": 2.04}, "stiff_vibrations_per_cm": [1443, 1444, 3043, 3127, 3128], "bonded_neighbours_Å": {"Si142": "C146 1.84, Cl144 2.04, Cl143 2.04, Cl145 2.04", "Cl145": "Si142 2.04"}, "bader_charges_e": {"Si142": 2.99, "Cl145": -0.78}, "homo_lumo_gap_eV": {"r²SCAN+rVV10": 7.48, "HSE06-D3(BJ)": 8.03}}, {"state": "the path's start", "is": "a minimum", "energy_eV": -0.42, "lengths_Å": {"Cl145–Si85": 4.4, "Si142–F133": 3.4, "Si142–Cl145": 2.04, "F133–Si85": 1.6}, "stiff_vibrations_per_cm": [1441, 1448, 3036, 3124, 3135, 3559], "bonded_neighbours_Å": {"Si85": "F133 1.60, N99 1.69, N94 1.71, N79 1.72", "F133": "Si85 1.60", "Si142": "C146 1.83, Cl145 2.04, Cl144 2.04, Cl143 2.05", "Cl145": "Si142 2.04"}, "bader_charges_e": {"Si85": 3.27, "F133": -0.89, "Si142": 2.99, "Cl145": -0.77, "sum over the atoms from the gas": 0.03}, "gap_eV": {"r²SCAN+rVV10": 4.66, "HSE06-D3(BJ)": 5.05}, "dipole_e_Å": -0.82}, {"state": "the saddle", "is": "a saddle", "energy_eV": 1.91, "lengths_Å": {"Cl145–Si85": 2.39, "Si142–F133": 1.7, "Si142–Cl145": 2.44, "F133–Si85": 2.11}, "angles_deg": {"Si142–Cl145–Si85": 90, "F133–Si85–Cl145": 69, "Cl145–Si142–F133": 74, "Si85–F133–Si142": 127}, "imaginary_wavenumber_per_cm": 125, "stiff_vibrations_per_cm": [1441, 1451, 3034, 3118, 3150, 3565], "bonded_neighbours_Å": {"Si85": "N99 1.69, N94 1.71, N79 1.76, F133 2.11, Cl145 2.39", "F133": "Si142 1.70, Si85 2.11", "Si142": "F133 1.70, C146 1.85, Cl144 2.04, Cl143 2.11, Cl145 2.44", "Cl145": "Si85 2.39, Si142 2.44"}, "bader_charges_e": {"Si85": 3.14, "F133": -0.91, "Si142": 3.02, "Cl145": -0.72}, "gap_eV": {"r²SCAN+rVV10": 4.17, "HSE06-D3(BJ)": 5.02}, "dipole_e_Å": -0.94}, {"state": "the path's end", "is": "a minimum", "energy_eV": -0.34, "lengths_Å": {"Cl145–Si85": 2.07, "Si142–F133": 1.6, "Si142–Cl145": 3.77, "F133–Si85": 4.34}, "stiff_vibrations_per_cm": [1443, 1444, 3040, 3122, 3130, 3568], "bonded_neighbours_Å": {"Si85": "N99 1.69, N94 1.72, N79 1.73, Cl145 2.07", "F133": "Si142 1.60", "Si142": "F133 1.60, C146 1.83, Cl144 2.03, Cl143 2.03", "Cl145": "Si85 2.07"}, "bader_charges_e": {"Si85": 3.18, "F133": -0.88, "Si142": 3.09, "Cl145": -0.79}, "gap_eV": {"r²SCAN+rVV10": 4.66, "HSE06-D3(BJ)": 5.05}, "dipole_e_Å": -0.69}, {"state": "the surface after the step", "is": "a minimum", "lengths_Å": {"Cl145–Si85": 2.07}, "stiff_vibrations_per_cm": [3561], "bonded_neighbours_Å": {"Si85": "N99 1.69, N94 1.72, N79 1.73, Cl145 2.07", "Cl145": "Si85 2.07"}, "bader_charges_e": {"Si85": 3.18, "Cl145": -0.79}, "gap_eV": {"r²SCAN+rVV10": 4.66, "HSE06-D3(BJ)": 5.05}, "band_edges_from_the_vacuum_eV": {"r²SCAN+rVV10": {"highest_filled": -6.3, "lowest_empty": -1.64}, "HSE06-D3(BJ)": {"highest_filled": -6.95, "lowest_empty": -1.9}}, "dipole_e_Å": -0.97}, {"state": "the leaving gas", "is": "a molecule of SiCH₃Cl₂F", "lengths_Å": {"Si142–F133": 1.58}, "stiff_vibrations_per_cm": [1443, 1446, 3039, 3123, 3130], "bonded_neighbours_Å": {"F133": "Si142 1.58", "Si142": "F133 1.58, C146 1.83, Cl144 2.03, Cl143 2.03"}, "bader_charges_e": {"F133": -0.87, "Si142": 3.1}, "homo_lumo_gap_eV": {"r²SCAN+rVV10": 7.93, "HSE06-D3(BJ)": 8.3}}]}, "structures": {"about": "Positions in Å of the reacting groups and the atoms that hold them, with the vacuum along +z. The minima and saddles are r²SCAN+rVV10's. The slab is periodic in its plane, so two bonded atoms may be printed a cell apart.", "the path's start": "N79 1.99 1.40 11.54; Si85 1.54 2.22 12.98; N94 2.19 3.80 13.13; N99 -0.14 2.36 12.94; F133 2.02 1.40 14.26; Si142 3.55 1.08 17.27; Cl143 4.24 -0.33 15.95; Cl144 4.56 0.81 19.03; Cl145 4.02 2.92 16.54; C146 1.74 0.89 17.51; H147 1.23 0.99 16.56; H148 1.53 -0.10 17.93; H149 1.37 1.65 18.20", "the saddle": "N79 1.96 1.40 11.64; Si85 1.46 2.24 13.10; N94 2.22 3.78 13.16; N99 -0.20 2.41 12.89; F133 2.89 1.14 14.21; Si142 2.94 0.95 15.91; Cl143 4.71 -0.19 15.75; Cl144 3.69 2.63 16.79; Cl145 0.86 2.13 15.41; C146 1.88 -0.26 16.82; H147 1.29 -0.83 16.10; H148 2.50 -0.95 17.39; H149 1.18 0.26 17.48", "the path's end": "N79 1.98 1.39 11.57; Si85 1.51 2.23 13.01; N94 2.19 3.81 13.11; N99 -0.17 2.39 12.93; F133 4.60 -0.12 14.96; Si142 4.92 -0.20 16.52; Cl143 6.72 -1.12 16.67; Cl144 5.06 1.72 17.18; Cl145 1.93 1.36 14.83; C146 3.58 -1.13 17.36; H147 3.51 -2.13 16.92; H148 3.79 -1.24 18.43; H149 2.63 -0.62 17.24"}, "notes_on_the_results": {"doubts": ["The crystal's own narrow channels run straight through the slab, to its held back. Its lowest empty level lies at its back."]}, "run_times": ["search for a molecule's low forms with the learned potential OrbMol-v2, 2 runs (8 atoms): 15 to 17 s each on 8 vCPUs (AMD EPYC, Intel Xeon).", "search for the step's paths with the learned potential PET-MAD and D3(BJ) (149 atoms): 5,144 s on 16 vCPUs (AMD EPYC).", "r²SCAN+rVV10 relaxation, with the learned potential PET-MAD choosing the steps, 7 runs (141 to 149 atoms): 58 to 155 s each on 16 vCPUs (AMD EPYC, AMD EPYC 9755, Intel Xeon, Intel Xeon Platinum 8488C).", "r²SCAN+rVV10 single point, with a search for lower electronic states, 10 runs (141 to 149 atoms): 57 to 110 s each on 16 vCPUs (AMD EPYC, AMD EPYC 9755, Intel Xeon 6975P-C).", "r²SCAN+rVV10 relaxation of a molecule in the DFT code, with the learned potential PET-MAD choosing the steps, 3 runs (8 atoms): 44 to 61 s each on 8 vCPUs (AMD EPYC, Intel Xeon, Intel Xeon 6975P-C).", "r²SCAN+rVV10 single point of a molecule in the DFT code, with a search for lower electronic states, 5 runs (8 atoms): 51 to 70 s each on 8 vCPUs (AMD EPYC, Intel Xeon, Intel Xeon 6975P-C).", "r²SCAN+rVV10 search for saddles and their ends in the DFT code, with the learned potential PET-MAD choosing the steps (149 atoms): 839 s on 16 vCPUs (AMD EPYC).", "rev-vdW-DF2 single point of a molecule in the DFT code, with a search for lower electronic states, 4 runs (8 atoms): 39 to 59 s each on 8 vCPUs (AMD EPYC, Intel Xeon).", "RPBE single point of a molecule in the DFT code, with a search for lower electronic states, 4 runs (8 atoms): 21 to 33 s each on 8 vCPUs (AMD EPYC, Intel Xeon).", "HSE06-D3(BJ) single point of a molecule in the DFT code, with a search for lower electronic states, 4 runs (8 atoms): 44 to 61 s each on 8 vCPUs (AMD EPYC, Intel Xeon).", "ωB97M-V single point of a molecule in the DFT code, with a search for lower electronic states, 2 runs (8 atoms): 223 to 229 s each on 8 vCPUs (AMD EPYC).", "rev-vdW-DF2 single point, with a search for lower electronic states, 3 runs (141 atoms): 35 to 78 s each on 16 vCPUs (AMD EPYC, Intel Xeon).", "RPBE single point, with a search for lower electronic states, 3 runs (141 atoms): 25 to 36 s each on 16 vCPUs (AMD EPYC).", "HSE06-D3(BJ) single point, with a search for lower electronic states, 3 runs (141 atoms): 12 to 18 s each on one H200.", "ωB97M-V single point, with a search for lower electronic states, 3 runs (141 atoms): 25 to 32 s each on one H200.", "rev-vdW-DF2 single points on 4 structures in the DFT code, with a search for lower electronic states (149 atoms): 351 s on 16 vCPUs (AMD EPYC 9755).", "RPBE single points on 4 structures in the DFT code, with a search for lower electronic states (149 atoms): 208 s on 16 vCPUs (Intel Xeon 6975P-C).", "HSE06-D3(BJ) single points on 4 structures in the DFT code, with a search for lower electronic states (149 atoms): 62 s on one H100.", "ωB97M-V single points on 4 structures in the DFT code, with a search for lower electronic states (149 atoms): 127 s on one H100.", "r²SCAN+rVV10 force constants by finite differences in the DFT code, 5 runs (141 to 149 atoms): 464 to 774 s each on 16 vCPUs (AMD EPYC, Intel Xeon, Intel Xeon 6975P-C).", "r²SCAN+rVV10 force constants by finite differences in the DFT code, 2 runs (8 atoms): 338 to 445 s each on 8 vCPUs (AMD EPYC, Intel Xeon).", "search for bound states with the learned potential PET-MAD and D3(BJ) (149 atoms): 298 s on 16 vCPUs (AMD EPYC).", "search for low forms with the learned potential PET-MAD and D3(BJ) (141 atoms): 1,810 s on 16 vCPUs (AMD EPYC).", "r²SCAN+rVV10 relaxation of a molecule in the DFT code, with the learned potential OrbMol-v2 choosing the steps, 2 runs (8 atoms): 35 to 36 s each on 16 vCPUs (AMD EPYC).", "a run of the DFT code that needed more memory, 2 runs (8 atoms): 96 to 100 s each on 8 vCPUs (AMD EPYC).", "ωB97M-V single point of a molecule in the DFT code, with a search for lower electronic states, 2 runs (8 atoms): 15 to 22 s each on one H200.", "single points of a molecule or a capped cluster in HSE06-D3(BJ), ωB97M-V, r²SCAN+rVV10, in a triple-zeta basis, in the DFT code, 7 runs (8 to 19 atoms): 5 to 18 s each on 8 vCPUs (AMD EPYC, Intel Xeon).", "CCSD(T) of a molecule or a capped cluster in a triple-zeta basis, with MP2 in a quadruple-zeta one, in the DFT code, 4 runs (8 to 11 atoms): 28 to 49 s each on 8 vCPUs (AMD EPYC, Intel Xeon).", "CCSD(T) of a molecule or a capped cluster in a triple-zeta basis, with MP2 in a quadruple-zeta one, in the DFT code, 3 runs (19 atoms): 46 to 71 s each on 32 vCPUs (AMD EPYC, Intel Xeon)."]}